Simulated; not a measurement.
{"formula": "HfNbNi2Si4", "space_group": "P4mm", "property": "optical response and colour of a metal", "method": {"name": "r²SCAN", "program": "dft", "known_error": "In our tests on 21 metals, its reflectance near 633 nm missed the measured one by 4 percentage points in the median, but by 19 to 28 in copper, TiN and AuAl₂, and in an earlier test by 38 in VN."}, "notes": ["The spectrum is that of independent particles, without local fields or spin–orbit coupling. The free electrons' damping isn't calculated, but taken as 0.1 eV. The transitions between bands are smeared by 0.1 eV, and their lifetimes, which would smooth peaks and dips, are left out.", "A reflectance is a flat surface's at normal incidence, and the colour is that of its mirror reflection in daylight. They and ε are means over polarisations. The film is free-standing and has that mean ε, and the sunlight is AM1.5G. The sphere is far smaller than the wavelength, and a value for a range is a mean over photon energy.", "These are the figures of the magnetic order that is given, and can change much with that order. The plasma energy and colour can be far off if the moments are false.", "The lowest plasmon is taken as the first energy at which ε₁ rises through zero with an ε₂ under 2, or under 5 if that zero is sharp. The strongest peak of energy loss can lie far higher. Over 8 eV ε₁ often grazes zero, so the plasmon can be many eV wide, and another zero could have counted. Its energy hasn't been tested against measurement.", "The remaining notes are on the crystal's structure and ground state.", "r²SCAN can give a metal moments that are too large, or that the real one lacks, and can choose the wrong order."], "caution": "The crystal's structure or ground state is in some doubt; see the notes after the results.", "values": {"unscreened_plasma_energy_of_free_electrons_eV": 2.75, "least_unscreened_plasma_energy_over_polarisations_eV": 2.29, "polarisation_of_plasmon_and_onset": "across c", "lowest_plasmon_eV": 19.27, "interband_onset_eV": null, "reflectance_percent": {"450 nm": 49, "550 nm": 52, "633 nm": 53, "650 nm": 53}, "permittivity_at_633_nm": {"ε1": 6.4, "ε2": 24}, "interband_ε2": {"0.5 eV": 58, "0.75 eV": 57, "1 eV": 38, "1.25 eV": 27, "1.5 eV": 22, "2 eV": 24, "3 eV": 17, "5 eV": 12}, "colour_CIELAB": {"L*": 77, "a*": 0, "b*": 3, "C*": 3}, "sunlight_absorbed_by_an_opaque_piece_percent": 45, "daylight_through_a_10_nm_film_percent": 21, "width_of_hyperbolic_range_eV": 0.0, "absorption_of_a_small_sphere_in_water_um2_per_um3": {"400 to 700 nm": 12, "700 to 1350 nm": 4.9}, "mean_interband_ε2_from_800_to_2500_nm": 39}, "structure": {"cell": {"a": 3.594, "c": 8.822}, "sites": [["Hf", "1a", 0, 0, 0], ["Nb", "1b", 0.5, 0.5, 0.4654], ["Ni", "2c", 0.5, 0, 0.7278], ["Si", "1a", 0, 0, 0.5629], ["Si", "1b", 0.5, 0.5, 0.8857], ["Si", "2c", 0.5, 0, 0.2397]], "relaxed_in": "r²SCAN", "starting_structure": "a calculated one from the Open Quantum Materials Database"}, "ground_state": {"method": "r²SCAN", "program": "dft", "energy_above_hull_meV_per_atom": 82, "magnetic_order": "ferromagnetic", "kind_of_order_is_decided_in_this_method": false}, "notes_on_the_results": {"notes": ["The free electrons' plasma energy is 2.75 eV (3.0 across c and 2.3 along c). The plasmon is given for light polarised across c, where the crystal conducts best. That polarisation's ε₁ first rises through zero at 0.40 eV, but with an ε₂ of 89 that is too damped to count as a plasmon. The lowest zero that is sharp, or has little loss, is the plasmon at 19.27 eV.", "For light polarised across c, the ε₂ of the transitions between bands is already over 1 at 0.3 eV, the lowest energy that is looked at, so no onset is given. A clear window, in which it stays under 1 just above the plasmon, is looked for only where the plasmon lies under 5 eV.", "The absorption of a small sphere of it in water has no strong, clear peak between 0.5 and 5 eV, but rises to 41 μm² per μm³ by 5 eV. The sphere's plasmon needs ε₁ near −3.5 and a small ε₂.", "From 4.15 eV to 4.82 eV, ε₁ is negative for one polarisation and positive for another, and that is the widest of several such stretches. But to count as hyperbolic it has to be larger in size than ε₂ in both, and no such range is 0.05 eV wide. Within that stretch it comes nearest at 4.36 eV, where ε is 1.7 + 12i across c and −0.76 + 14i along c.", "The remaining notes are on the crystal's structure and ground state.", "The magnetic order is undecided, since the lowest states are too close to rank with confidence."]}, "run_times": {"this_property": ["r²SCAN single point with independent-particle optics (8 atoms, 784 k-points, 196-point k-mesh for the optics, 103 bands, k·p interpolation between the k-points, spin-polarised): 1.9 min on 4 vCPUs (AMD EPYC)."]}}